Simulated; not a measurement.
{"material": "amorphous P₀.₇Y₀.₃O₂.₂ on GaN", "family": "amorphous insulators on GaN and silicon carbide", "design": {"channel": "GaN", "host": "P", "guest": "Y", "share": 0.3, "nitrogen": 0}, "what": "one periodic stack of amorphous P₀.₇Y₀.₃O₂.₂ and GaN(0001), with two interfaces", "formula": "Ga120Y11H18N120O88P25", "method": "Quenched from the melt with the learned potential PET-MAD, and partly relaxed in r²SCAN with the channel's inner planes held. The barriers use this stack's line-up, HSE06 edges for the channel, and dielectric-dependent PBE0 edges for the vibrating glass. The channel is two mirrored halves, whose backs are capped with hydrogen and face each other across a gap.", "check_against_measurements": {"summary": "Barriers for holes were compared with 18 photoemission values from three groups, mostly of simple oxides on GaN. A change of insulator within one group's values was 0.63 eV off, against 1.03 eV for predicting no change, but among the metal oxides alone it was hardly better than predicting no change. Barriers for electrons failed the same check (1.6 eV off, no better than no change), and oxynitrides, the interface's own dipole and the other properties are unchecked.", "properties": {"barrier for holes": {"bar": "missed, with an error in a change of 0.63 eV, where 0.5 was allowed and predicting no change gives 1.03", "least_change_taken_as_resolved": "0.65 eV"}}, "failed": {"barrier for electrons": "an error in a change of 1.63 eV, against a bar of 0.50 and 1.60 for predicting no change"}}, "known_limit": "Against 12 measured cases on GaN and SiC, ten of this method's conduction edges were within about 0.8 eV, as often high as low. MgO's was about 3 eV too low, and that of an oxide of Al and Ti 1.5 eV too high. So a change in the barrier for electrons between insulators was no better than predicting none.", "caveats": ["By our own rule, a cell is partly crystallised if its cations' strongest Bragg peak is over half a perfect crystal's. Glassy ones have 0.15 to 0.4 of it, and some lie between.", "The hybrid's gaps of these glasses can miss those of real films by about 2 eV either way. Silica's is 9.9 eV against a measured 8.9 (Afanas'ev and Stesmans, 2000), and MgO's barriers on GaN are 2.3 eV for holes and 0.1 for electrons, against a measured 1.2 and 2.8 (Supardan and colleagues, 2019)."], "quench_ps": 13.8, "partly_crystallised": false, "strongest_bragg_peak_of_the_cations": 0.29, "barriers_ev": {"electrons": 3.401, "holes": 2.554}, "r2scan_gap_at_one_k_point_ev": 1.704, "largest_force_left_ev_angstrom": 0.119, "structure_from_learned_potential": {"lattice_angstrom": [[9.567, 5.524, 0.0], [-9.567, 5.524, 0.0], [0.0, 0.0, 48.53]], "sites_fractional": [["Ga", 0.9996, 0.4983, 0.5775], ["Ga", 0.1682, 0.8316, 0.5746], ["Ga", 0.995, 0.9946, 0.5784], ["Ga", 0.1651, 0.3324, 0.577], ["Ga", 0.3321, 0.6665, 0.579], ["Ga", 0.3343, 0.1669, 0.5753], ["Ga", 0.5022, 0.4982, 0.5781], ["Ga", 0.6714, 0.8423, 0.5796], ["Ga", 0.4963, 0.9968, 0.5805], ["Ga", 0.6637, 0.3315, 0.5774], ["Ga", 0.8401, 0.664, 0.5817], ["Ga", 0.8371, 0.1692, 0.5782], ["N", 0.1666, 0.6633, 0.564], ["N", 0.3356, 0.0002, 0.5641], ["N", 0.1631, 0.1626, 0.5655], ["N", 0.3356, 0.5016, 0.566], ["N", 0.5012, 0.8332, 0.5661], ["N", 0.5004, 0.3341, 0.5627], ["N", 0.6718, 0.6708, 0.5679], ["N", 0.8362, 0.0035, 0.5642], ["N", 0.6639, 0.1619, 0.5667], ["N", 0.8319, 0.4962, 0.565], ["N", 0.0002, 0.8315, 0.5649], ["N", 0.0006, 0.3336, 0.563], ["Ga", 0.1665, 0.6651, 0.5242], ["Ga", 0.3347, 0.0003, 0.5241], ["Ga", 0.1653, 0.1657, 0.5247], ["Ga", 0.3339, 0.5006, 0.5251], ["Ga", 0.5006, 0.8337, 0.5255], ["Ga", 0.5006, 0.334, 0.5237], ["Ga", 0.6683, 0.6679, 0.5262], ["Ga", 0.8338, 0.0008, 0.5246], ["Ga", 0.6661, 0.1656, 0.5255], ["Ga", 0.8333, 0.4999, 0.525], ["Ga", 0.999, 0.8327, 0.5248], ["Ga", 0.9996, 0.3333, 0.524], ["N", 0.0, 0.5, 0.5114], ["N", 0.1667, 0.8333, 0.5114], ["N", 0.0, 0.0, 0.5114], ["N", 0.1667, 0.3333, 0.5114], ["N", 0.3333, 0.6667, 0.5114], ["N", 0.3333, 0.1667, 0.5114], ["N", 0.5, 0.5, 0.5114], ["N", 0.6667, 0.8333, 0.5114], ["N", 0.5, 0.0, 0.5114], ["N", 0.6667, 0.3333, 0.5114], ["N", 0.8333, 0.6667, 0.5114], ["N", 0.8333, 0.1667, 0.5114], ["Ga", 0.0, 0.5, 0.4711], ["Ga", 0.1667, 0.8333, 0.4711], ["Ga", 0.0, 0.0, 0.4711], ["Ga", 0.1667, 0.3333, 0.4711], ["Ga", 0.3333, 0.6667, 0.4711], ["Ga", 0.3333, 0.1667, 0.4711], ["Ga", 0.5, 0.5, 0.4711], ["Ga", 0.6667, 0.8333, 0.4711], ["Ga", 0.5, 0.0, 0.4711], ["Ga", 0.6667, 0.3333, 0.4711], ["Ga", 0.8333, 0.6667, 0.4711], ["Ga", 0.8333, 0.1667, 0.4711], ["N", 0.1667, 0.6667, 0.4579], ["N", 0.3333, 1.0, 0.4579], ["N", 0.1667, 0.1667, 0.4579], ["N", 0.3333, 0.5, 0.4579], ["N", 0.5, 0.8333, 0.4579], ["N", 0.5, 0.3333, 0.4579], ["N", 0.6667, 0.6667, 0.4579], ["N", 0.8333, 1.0, 0.4579], ["N", 0.6667, 0.1667, 0.4579], ["N", 0.8333, 0.5, 0.4579], ["N", 0.0, 0.8333, 0.4579], ["N", 1.0, 0.3333, 0.4579], ["Ga", 0.1667, 0.6667, 0.4176], ["Ga", 0.3333, 1.0, 0.4176], ["Ga", 0.1667, 0.1667, 0.4176], ["Ga", 0.3333, 0.5, 0.4176], ["Ga", 0.5, 0.8333, 0.4176], ["Ga", 0.5, 0.3333, 0.4176], ["Ga", 0.6667, 0.6667, 0.4176], ["Ga", 0.8333, 1.0, 0.4176], ["Ga", 0.6667, 0.1667, 0.4176], ["Ga", 0.8333, 0.5, 0.4176], ["Ga", 0.0, 0.8333, 0.4176], ["Ga", 1.0, 0.3333, 0.4176], ["N", 0.0, 0.5, 0.4044], ["N", 0.1667, 0.8333, 0.4044], ["N", 0.0, 0.0, 0.4044], ["N", 0.1667, 0.3333, 0.4044], ["N", 0.3333, 0.6667, 0.4044], ["N", 0.3333, 0.1667, 0.4044], ["N", 0.5, 0.5, 0.4044], ["N", 0.6667, 0.8333, 0.4044], ["N", 0.5, 0.0, 0.4044], ["N", 0.6667, 0.3333, 0.4044], ["N", 0.8333, 0.6667, 0.4044], ["N", 0.8333, 0.1667, 0.4044], ["Ga", 0.0, 0.5, 0.3641], ["Ga", 0.1667, 0.8333, 0.3641], ["Ga", 0.0, 0.0, 0.3641], ["Ga", 0.1667, 0.3333, 0.3641], ["Ga", 0.3333, 0.6667, 0.3641], ["Ga", 0.3333, 0.1667, 0.3641], ["Ga", 0.5, 0.5, 0.3641], ["Ga", 0.6667, 0.8333, 0.3641], ["Ga", 0.5, 0.0, 0.3641], ["Ga", 0.6667, 0.3333, 0.3641], ["Ga", 0.8333, 0.6667, 0.3641], ["Ga", 0.8333, 0.1667, 0.3641], ["N", 0.1667, 0.6667, 0.3509], ["N", 0.3333, 1.0, 0.3509], ["N", 0.1667, 0.1667, 0.3509], ["N", 0.3333, 0.5, 0.3509], ["N", 0.5, 0.8333, 0.3509], ["N", 0.5, 0.3333, 0.3509], ["N", 0.6667, 0.6667, 0.3509], ["N", 0.8333, 1.0, 0.3509], ["N", 0.6667, 0.1667, 0.3509], ["N", 0.8333, 0.5, 0.3509], ["N", 0.0, 0.8333, 0.3509], ["N", 1.0, 0.3333, 0.3509], ["H", 0.3333, 1.0, 0.3299], ["H", 0.1667, 0.1667, 0.3299], ["H", 0.3333, 0.5, 0.3299], ["H", 0.5, 0.8333, 0.3299], ["H", 0.6667, 0.6667, 0.3299], ["H", 0.6667, 0.1667, 0.3299], ["H", 0.8333, 0.5, 0.3299], ["H", 0.0, 0.8333, 0.3299], ["H", 1.0, 0.3333, 0.3299], ["Ga", 0.9956, 0.4977, 0.9995], ["Ga", 0.1703, 0.8507, 0.0005], ["Ga", 0.0045, 0.9921, 0.9957], ["Ga", 0.1703, 0.3368, 0.0011], ["Ga", 0.3365, 0.6734, 0.9999], ["Ga", 0.3269, 0.1566, 0.9968], ["Ga", 0.4996, 0.5001, 0.0032], ["Ga", 0.6691, 0.8318, 0.003], ["Ga", 0.5079, 0.9999, 0.0007], ["Ga", 0.6631, 0.3357, 0.0008], ["Ga", 0.8305, 0.665, 0.0019], ["Ga", 0.8416, 0.1683, 0.0011], ["N", 0.1644, 0.6718, 0.0102], ["N", 0.3463, 0.0039, 0.0141], ["N", 0.1645, 0.1661, 0.0112], ["N", 0.3335, 0.506, 0.0134], ["N", 0.503, 0.8336, 0.0143], ["N", 0.4927, 0.327, 0.0139], ["N", 0.6656, 0.6638, 0.0157], ["N", 0.8389, 0.0012, 0.0129], ["N", 0.673, 0.1709, 0.0118], ["N", 0.8325, 0.4992, 0.0134], ["N", 0.9968, 0.8305, 0.0142], ["N", 0.0052, 0.3385, 0.0138], ["Ga", 0.1661, 0.6677, 0.0525], ["Ga", 0.3355, 0.0015, 0.0536], ["Ga", 0.1662, 0.1654, 0.0523], ["Ga", 0.3333, 0.5011, 0.0538], ["Ga", 0.5003, 0.8334, 0.0541], ["Ga", 0.4982, 0.3312, 0.0535], ["Ga", 0.6668, 0.6662, 0.0548], ["Ga", 0.8355, 0.0005, 0.0531], ["Ga", 0.6674, 0.1672, 0.0531], ["Ga", 0.8333, 0.5001, 0.0536], ["Ga", 0.9996, 0.8339, 0.0537], ["Ga", 0.001, 0.3343, 0.0538], ["N", 0.0, 0.5, 0.0667], ["N", 0.1667, 0.8333, 0.0667], ["N", 0.0, 0.0, 0.0667], ["N", 0.1667, 0.3333, 0.0667], ["N", 0.3333, 0.6667, 0.0667], ["N", 0.3333, 0.1667, 0.0667], ["N", 0.5, 0.5, 0.0667], ["N", 0.6667, 0.8333, 0.0667], ["N", 0.5, 0.0, 0.0667], ["N", 0.6667, 0.3333, 0.0667], ["N", 0.8333, 0.6667, 0.0667], ["N", 0.8333, 0.1667, 0.0667], ["Ga", 0.0, 0.5, 0.107], ["Ga", 0.1667, 0.8333, 0.107], ["Ga", 0.0, 0.0, 0.107], ["Ga", 0.1667, 0.3333, 0.107], ["Ga", 0.3333, 0.6667, 0.107], ["Ga", 0.3333, 0.1667, 0.107], ["Ga", 0.5, 0.5, 0.107], ["Ga", 0.6667, 0.8333, 0.107], ["Ga", 0.5, 0.0, 0.107], ["Ga", 0.6667, 0.3333, 0.107], ["Ga", 0.8333, 0.6667, 0.107], ["Ga", 0.8333, 0.1667, 0.107], ["N", 0.1667, 0.6667, 0.1202], ["N", 0.3333, 1.0, 0.1202], ["N", 0.1667, 0.1667, 0.1202], ["N", 0.3333, 0.5, 0.1202], ["N", 0.5, 0.8333, 0.1202], ["N", 0.5, 0.3333, 0.1202], ["N", 0.6667, 0.6667, 0.1202], ["N", 0.8333, 1.0, 0.1202], ["N", 0.6667, 0.1667, 0.1202], ["N", 0.8333, 0.5, 0.1202], ["N", 0.0, 0.8333, 0.1202], ["N", 1.0, 0.3333, 0.1202], ["Ga", 0.1667, 0.6667, 0.1606], ["Ga", 0.3333, 1.0, 0.1606], ["Ga", 0.1667, 0.1667, 0.1606], ["Ga", 0.3333, 0.5, 0.1606], ["Ga", 0.5, 0.8333, 0.1606], ["Ga", 0.5, 0.3333, 0.1606], ["Ga", 0.6667, 0.6667, 0.1606], ["Ga", 0.8333, 1.0, 0.1606], ["Ga", 0.6667, 0.1667, 0.1606], ["Ga", 0.8333, 0.5, 0.1606], ["Ga", 0.0, 0.8333, 0.1606], ["Ga", 1.0, 0.3333, 0.1606], ["N", 0.0, 0.5, 0.1737], ["N", 0.1667, 0.8333, 0.1737], ["N", 0.0, 0.0, 0.1737], ["N", 0.1667, 0.3333, 0.1737], ["N", 0.3333, 0.6667, 0.1737], ["N", 0.3333, 0.1667, 0.1737], ["N", 0.5, 0.5, 0.1737], ["N", 0.6667, 0.8333, 0.1737], ["N", 0.5, 0.0, 0.1737], ["N", 0.6667, 0.3333, 0.1737], ["N", 0.8333, 0.6667, 0.1737], ["N", 0.8333, 0.1667, 0.1737], ["Ga", 0.0, 0.5, 0.2141], ["Ga", 0.1667, 0.8333, 0.2141], ["Ga", 0.0, 0.0, 0.2141], ["Ga", 0.1667, 0.3333, 0.2141], ["Ga", 0.3333, 0.6667, 0.2141], ["Ga", 0.3333, 0.1667, 0.2141], ["Ga", 0.5, 0.5, 0.2141], ["Ga", 0.6667, 0.8333, 0.2141], ["Ga", 0.5, 0.0, 0.2141], ["Ga", 0.6667, 0.3333, 0.2141], ["Ga", 0.8333, 0.6667, 0.2141], ["Ga", 0.8333, 0.1667, 0.2141], ["N", 0.1667, 0.6667, 0.2273], ["N", 0.3333, 1.0, 0.2273], ["N", 0.1667, 0.1667, 0.2273], ["N", 0.3333, 0.5, 0.2273], ["N", 0.5, 0.8333, 0.2273], ["N", 0.5, 0.3333, 0.2273], ["N", 0.6667, 0.6667, 0.2273], ["N", 0.8333, 1.0, 0.2273], ["N", 0.6667, 0.1667, 0.2273], ["N", 0.8333, 0.5, 0.2273], ["N", 0.0, 0.8333, 0.2273], ["N", 1.0, 0.3333, 0.2273], ["H", 0.3333, 1.0, 0.2483], ["H", 0.1667, 0.1667, 0.2483], ["H", 0.3333, 0.5, 0.2483], ["H", 0.5, 0.8333, 0.2483], ["H", 0.6667, 0.6667, 0.2483], ["H", 0.6667, 0.1667, 0.2483], ["H", 0.8333, 0.5, 0.2483], ["H", 0.0, 0.8333, 0.2483], ["H", 1.0, 0.3333, 0.2483], ["Y", 0.039, 0.8147, 0.6453], ["O", 0.1529, 0.2236, 0.8149], ["O", 0.886, 0.1933, 0.9634], ["O", 0.9881, 0.4965, 0.7049], ["Y", 0.0626, 0.2455, 0.6903], ["O", 0.1537, 0.0809, 0.7586], ["O", 0.9607, 0.9825, 0.8178], ["O", 0.8963, 0.0656, 0.9095], ["O", 0.3554, 0.7097, 0.962], ["O", 0.6166, 0.3249, 0.8727], ["O", 0.8095, 0.5747, 0.864], ["P", 0.3172, 0.8237, 0.6279], ["O", 0.9447, 0.4458, 0.962], ["O", 0.3625, 0.1602, 0.8921], ["P", 0.5281, 0.3794, 0.9509], ["O", 0.0648, 0.9707, 0.9088], ["P", 0.4274, 0.5282, 0.6895], ["O", 0.8751, 0.2154, 0.615], ["P", 0.013, 0.3422, 0.6255], ["O", 0.546, 0.4209, 0.9211], ["O", 0.6247, 0.3256, 0.6149], ["O", 0.35, 0.0535, 0.6949], ["O", 0.2039, 0.1701, 0.6982], ["P", 0.2181, 0.0533, 0.6855], ["O", 0.1825, 0.642, 0.7358], ["P", 0.1838, 0.3607, 0.9321], ["O", 0.8803, 0.6901, 0.6753], ["O", 0.4949, 0.4539, 0.6153], ["O", 0.905, 0.8742, 0.7611], ["O", 0.0442, 0.3616, 0.9256], ["P", 0.8332, 0.3613, 0.6989], ["O", 0.328, 0.6977, 0.617], ["P", 0.0037, 0.1268, 0.8075], ["O", 0.5115, 0.6952, 0.7454], ["O", 0.1829, 0.9853, 0.974], ["P", 0.5498, 0.5727, 0.7416], ["O", 0.1998, 0.3643, 0.9631], ["O", 0.0214, 0.4784, 0.6148], ["O", 0.7899, 0.127, 0.8651], ["P", 0.5233, 0.7876, 0.7184], ["O", 0.7709, 0.3906, 0.675], ["O", 0.1321, 0.3942, 0.7253], ["O", 0.7308, 0.2999, 0.776], ["P", 0.0365, 0.0875, 0.9011], ["O", 0.1867, 0.0374, 0.6548], ["O", 0.8891, 0.6934, 0.8186], ["Y", 0.5361, 0.6186, 0.9077], ["O", 0.667, 0.8, 0.9658], ["O", 0.5831, 0.7756, 0.8691], ["O", 0.1392, 0.3305, 0.6144], ["P", 0.4814, 0.3108, 0.6257], ["O", 0.7553, 0.375, 0.7266], ["P", 0.7949, 0.7998, 0.9522], ["O", 0.65, 0.368, 0.9634], ["O", 0.6334, 0.4318, 0.8265], ["Y", 0.256, 0.0351, 0.9311], ["O", 0.843, 0.555, 0.7652], ["Y", 0.5551, 0.2311, 0.8037], ["O", 0.5143, 0.8338, 0.9218], ["P", 0.8198, 0.4152, 0.7565], ["O", 0.7882, 0.2638, 0.9248], ["O", 0.8656, 0.968, 0.6616], ["O", 0.5685, 0.5814, 0.6774], ["O", 0.6524, 0.1224, 0.8227], ["Y", 0.6923, 0.0504, 0.9053], ["O", 0.8093, 0.8004, 0.857], ["P", 0.4767, 0.1699, 0.8735], ["O", 0.1897, 0.8236, 0.6125], ["O", 0.9614, 0.0545, 0.7254], ["O", 0.7268, 0.7409, 0.6369], ["O", 0.5607, 0.5194, 0.8689], ["P", 0.2497, 0.0211, 0.772], ["O", 0.8487, 0.2358, 0.7021], ["P", 0.8964, 0.7252, 0.8486], ["O", 0.7157, 0.9329, 0.6151], ["O", 0.7525, 0.7651, 0.9222], ["O", 0.4175, 0.6664, 0.6981], ["O", 0.3085, 0.8691, 0.9321], ["O", 0.4943, 0.3208, 0.6561], ["O", 0.1536, 0.2113, 0.9222], ["O", 0.464, 0.8778, 0.7252], ["O", 0.7002, 0.6464, 0.7317], ["P", 0.6472, 0.4635, 0.857], ["O", 0.7092, 0.9358, 0.8298], ["P", 0.67, 0.7903, 0.8441], ["O", 0.6685, 0.8588, 0.7079], ["O", 0.0952, 0.9048, 0.6977], ["P", 0.7586, 0.0944, 0.8354], ["O", 0.9488, 0.9391, 0.6159], ["O", 0.5182, 0.9769, 0.9622], ["O", 0.4167, 0.1443, 0.8437], ["P", 0.8088, 0.897, 0.6334], ["O", 0.3032, 0.4751, 0.9169], ["Y", 0.7608, 0.6775, 0.784], ["O", 0.0404, 0.818, 0.8592], ["O", 0.2705, 0.8096, 0.6578], ["P", 0.0802, 0.4936, 0.7301], ["P", 0.9949, 0.0269, 0.7537], ["O", 0.3555, 0.185, 0.6129], ["O", 0.6278, 0.6944, 0.8199], ["P", 0.4214, 0.844, 0.9443], ["Y", 0.166, 0.0456, 0.8416], ["O", 0.4392, 0.4711, 0.7204], ["O", 0.4493, 0.9591, 0.6185], ["O", 0.9243, 0.9416, 0.9597], ["O", 0.2345, 0.9078, 0.7531], ["O", 0.5054, 0.4919, 0.9654], ["O", 0.017, 0.342, 0.6564], ["O", 0.3952, 0.1496, 0.773], ["O", 0.541, 0.5099, 0.7694], ["O", 0.5309, 0.0769, 0.8833], ["O", 0.9673, 0.424, 0.7546], ["O", 0.2926, 0.4286, 0.6772], ["Y", 0.2607, 0.8441, 0.7113], ["Y", 0.7134, 0.5363, 0.6504], ["O", 0.082, 0.1374, 0.872], ["O", 0.9007, 0.1779, 0.8186], ["O", 0.3939, 0.231, 0.9575], ["O", 0.2002, 0.9742, 0.8013], ["Y", 0.8472, 0.8251, 0.7006], ["P", 0.9075, 0.3156, 0.9448], ["O", 0.8192, 0.6835, 0.9643], ["O", 0.882, 0.6448, 0.6169], ["O", 0.9686, 0.1214, 0.7753]]}, "structure_after_r2scan": {"lattice_angstrom": [[9.567, 5.524, 0.0], [-9.567, 5.524, 0.0], [0.0, 0.0, 48.53]], "sites_fractional": [["Ga", 0.9999, 0.498, 0.5774], ["Ga", 0.1681, 0.8318, 0.5747], ["Ga", 0.9933, 0.9941, 0.5779], ["Ga", 0.1648, 0.3326, 0.5773], ["Ga", 0.3319, 0.6672, 0.5791], ["Ga", 0.3354, 0.1679, 0.5756], ["Ga", 0.5025, 0.4997, 0.5776], ["Ga", 0.6693, 0.8416, 0.5784], ["Ga", 0.4968, 0.9973, 0.58], ["Ga", 0.6652, 0.3333, 0.5775], ["Ga", 0.8386, 0.6641, 0.5819], ["Ga", 0.8363, 0.168, 0.5784], ["N", 0.1666, 0.6636, 0.564], ["N", 0.3354, 0.0008, 0.5641], ["N", 0.1635, 0.163, 0.5658], ["N", 0.335, 0.502, 0.5661], ["N", 0.4993, 0.8331, 0.5655], ["N", 0.5012, 0.335, 0.5627], ["N", 0.6717, 0.6714, 0.5673], ["N", 0.8357, 0.0039, 0.5637], ["N", 0.6643, 0.163, 0.5667], ["N", 0.833, 0.4979, 0.5651], ["N", 0.0002, 0.8313, 0.565], ["N", 0.0003, 0.3331, 0.5631], ["Ga", 0.1665, 0.6652, 0.5243], ["Ga", 0.3346, 0.0004, 0.5242], ["Ga", 0.1655, 0.1659, 0.5249], ["Ga", 0.3337, 0.5007, 0.5252], ["Ga", 0.5, 0.8335, 0.5252], ["Ga", 0.5007, 0.334, 0.5237], ["Ga", 0.6684, 0.6678, 0.5259], ["Ga", 0.8339, 0.0012, 0.5243], ["Ga", 0.6662, 0.1658, 0.5256], ["Ga", 0.8334, 0.5002, 0.5251], ["Ga", 0.9989, 0.8325, 0.5248], ["Ga", 0.9996, 0.3332, 0.5241], ["N", 0.0, 0.5, 0.5114], ["N", 0.1667, 0.8333, 0.5114], ["N", 0.0, 0.0, 0.5114], ["N", 0.1667, 0.3333, 0.5114], ["N", 0.3333, 0.6667, 0.5114], ["N", 0.3333, 0.1667, 0.5114], ["N", 0.5, 0.5, 0.5114], ["N", 0.6667, 0.8333, 0.5114], ["N", 0.5, 0.0, 0.5114], ["N", 0.6667, 0.3333, 0.5114], ["N", 0.8333, 0.6667, 0.5114], ["N", 0.8333, 0.1667, 0.5114], ["Ga", 0.0, 0.5, 0.4711], ["Ga", 0.1667, 0.8333, 0.4711], ["Ga", 0.0, 0.0, 0.4711], ["Ga", 0.1667, 0.3333, 0.4711], ["Ga", 0.3333, 0.6667, 0.4711], ["Ga", 0.3333, 0.1667, 0.4711], ["Ga", 0.5, 0.5, 0.4711], ["Ga", 0.6667, 0.8333, 0.4711], ["Ga", 0.5, 0.0, 0.4711], ["Ga", 0.6667, 0.3333, 0.4711], ["Ga", 0.8333, 0.6667, 0.4711], ["Ga", 0.8333, 0.1667, 0.4711], ["N", 0.1667, 0.6667, 0.4579], ["N", 0.3333, 1.0, 0.4579], ["N", 0.1667, 0.1667, 0.4579], ["N", 0.3333, 0.5, 0.4579], ["N", 0.5, 0.8333, 0.4579], ["N", 0.5, 0.3333, 0.4579], ["N", 0.6667, 0.6667, 0.4579], ["N", 0.8333, 1.0, 0.4579], ["N", 0.6667, 0.1667, 0.4579], ["N", 0.8333, 0.5, 0.4579], ["N", 0.0, 0.8333, 0.4579], ["N", 1.0, 0.3333, 0.4579], ["Ga", 0.1667, 0.6667, 0.4176], ["Ga", 0.3333, 1.0, 0.4176], ["Ga", 0.1667, 0.1667, 0.4176], ["Ga", 0.3333, 0.5, 0.4176], ["Ga", 0.5, 0.8333, 0.4176], ["Ga", 0.5, 0.3333, 0.4176], ["Ga", 0.6667, 0.6667, 0.4176], ["Ga", 0.8333, 1.0, 0.4176], ["Ga", 0.6667, 0.1667, 0.4176], ["Ga", 0.8333, 0.5, 0.4176], ["Ga", 0.0, 0.8333, 0.4176], ["Ga", 1.0, 0.3333, 0.4176], ["N", 0.0, 0.5, 0.4044], ["N", 0.1667, 0.8333, 0.4044], ["N", 0.0, 0.0, 0.4044], ["N", 0.1667, 0.3333, 0.4044], ["N", 0.3333, 0.6667, 0.4044], ["N", 0.3333, 0.1667, 0.4044], ["N", 0.5, 0.5, 0.4044], ["N", 0.6667, 0.8333, 0.4044], ["N", 0.5, 0.0, 0.4044], ["N", 0.6667, 0.3333, 0.4044], ["N", 0.8333, 0.6667, 0.4044], ["N", 0.8333, 0.1667, 0.4044], ["Ga", 0.0, 0.5, 0.3641], ["Ga", 0.1667, 0.8333, 0.3641], ["Ga", 0.0, 0.0, 0.3641], ["Ga", 0.1667, 0.3333, 0.3641], ["Ga", 0.3333, 0.6667, 0.3641], ["Ga", 0.3333, 0.1667, 0.3641], ["Ga", 0.5, 0.5, 0.3641], ["Ga", 0.6667, 0.8333, 0.3641], ["Ga", 0.5, 0.0, 0.3641], ["Ga", 0.6667, 0.3333, 0.3641], ["Ga", 0.8333, 0.6667, 0.3641], ["Ga", 0.8333, 0.1667, 0.3641], ["N", 0.1667, 0.6667, 0.3509], ["N", 0.3333, 1.0, 0.3509], ["N", 0.1667, 0.1667, 0.3509], ["N", 0.3333, 0.5, 0.3509], ["N", 0.5, 0.8333, 0.3509], ["N", 0.5, 0.3333, 0.3509], ["N", 0.6667, 0.6667, 0.3509], ["N", 0.8333, 1.0, 0.3509], ["N", 0.6667, 0.1667, 0.3509], ["N", 0.8333, 0.5, 0.3509], ["N", 0.0, 0.8333, 0.3509], ["N", 1.0, 0.3333, 0.3509], ["H", 0.3333, 1.0, 0.3299], ["H", 0.1667, 0.1667, 0.3299], ["H", 0.3333, 0.5, 0.3299], ["H", 0.5, 0.8333, 0.3299], ["H", 0.6667, 0.6667, 0.3299], ["H", 0.6667, 0.1667, 0.3299], ["H", 0.8333, 0.5, 0.3299], ["H", 0.0, 0.8333, 0.3299], ["H", 1.0, 0.3333, 0.3299], ["Ga", 0.9939, 0.495, 0.9993], ["Ga", 0.1685, 0.8485, 0.0004], ["Ga", 0.0012, 0.9902, 0.9961], ["Ga", 0.1685, 0.3337, 0.0007], ["Ga", 0.3344, 0.6717, 0.9999], ["Ga", 0.3246, 0.1535, 0.9967], ["Ga", 0.4985, 0.4987, 0.003], ["Ga", 0.6674, 0.8299, 0.003], ["Ga", 0.5051, 0.998, 0.0008], ["Ga", 0.6614, 0.3341, 0.0007], ["Ga", 0.8301, 0.6638, 0.0022], ["Ga", 0.8399, 0.1662, 0.0012], ["N", 0.1623, 0.6696, 0.0103], ["N", 0.3443, 0.0023, 0.0143], ["N", 0.1632, 0.1635, 0.0113], ["N", 0.3316, 0.5038, 0.013], ["N", 0.5015, 0.832, 0.0142], ["N", 0.4913, 0.3258, 0.0138], ["N", 0.6644, 0.6622, 0.0157], ["N", 0.8368, 0.9994, 0.0132], ["N", 0.6711, 0.1691, 0.0118], ["N", 0.8314, 0.4973, 0.0133], ["N", 0.996, 0.8298, 0.0144], ["N", 0.0043, 0.3365, 0.0137], ["Ga", 0.1656, 0.6675, 0.0525], ["Ga", 0.3352, 0.0014, 0.0538], ["Ga", 0.1661, 0.1652, 0.0523], ["Ga", 0.333, 0.5007, 0.0536], ["Ga", 0.5001, 0.8334, 0.0541], ["Ga", 0.498, 0.3312, 0.0535], ["Ga", 0.6666, 0.666, 0.0548], ["Ga", 0.8351, 0.0002, 0.0532], ["Ga", 0.667, 0.167, 0.0531], ["Ga", 0.8332, 0.4999, 0.0536], ["Ga", 0.9994, 0.8339, 0.0538], ["Ga", 0.001, 0.3341, 0.0537], ["N", 0.0, 0.5, 0.0667], ["N", 0.1667, 0.8333, 0.0667], ["N", 0.0, 0.0, 0.0667], ["N", 0.1667, 0.3333, 0.0667], ["N", 0.3333, 0.6667, 0.0667], ["N", 0.3333, 0.1667, 0.0667], ["N", 0.5, 0.5, 0.0667], ["N", 0.6667, 0.8333, 0.0667], ["N", 0.5, 0.0, 0.0667], ["N", 0.6667, 0.3333, 0.0667], ["N", 0.8333, 0.6667, 0.0667], ["N", 0.8333, 0.1667, 0.0667], ["Ga", 0.0, 0.5, 0.107], ["Ga", 0.1667, 0.8333, 0.107], ["Ga", 0.0, 0.0, 0.107], ["Ga", 0.1667, 0.3333, 0.107], ["Ga", 0.3333, 0.6667, 0.107], ["Ga", 0.3333, 0.1667, 0.107], ["Ga", 0.5, 0.5, 0.107], ["Ga", 0.6667, 0.8333, 0.107], ["Ga", 0.5, 0.0, 0.107], ["Ga", 0.6667, 0.3333, 0.107], ["Ga", 0.8333, 0.6667, 0.107], ["Ga", 0.8333, 0.1667, 0.107], ["N", 0.1667, 0.6667, 0.1202], ["N", 0.3333, 1.0, 0.1202], ["N", 0.1667, 0.1667, 0.1202], ["N", 0.3333, 0.5, 0.1202], ["N", 0.5, 0.8333, 0.1202], ["N", 0.5, 0.3333, 0.1202], ["N", 0.6667, 0.6667, 0.1202], ["N", 0.8333, 1.0, 0.1202], ["N", 0.6667, 0.1667, 0.1202], ["N", 0.8333, 0.5, 0.1202], ["N", 0.0, 0.8333, 0.1202], ["N", 1.0, 0.3333, 0.1202], ["Ga", 0.1667, 0.6667, 0.1606], ["Ga", 0.3333, 1.0, 0.1606], ["Ga", 0.1667, 0.1667, 0.1606], ["Ga", 0.3333, 0.5, 0.1606], ["Ga", 0.5, 0.8333, 0.1606], ["Ga", 0.5, 0.3333, 0.1606], ["Ga", 0.6667, 0.6667, 0.1606], ["Ga", 0.8333, 1.0, 0.1606], ["Ga", 0.6667, 0.1667, 0.1606], ["Ga", 0.8333, 0.5, 0.1606], ["Ga", 0.0, 0.8333, 0.1606], ["Ga", 1.0, 0.3333, 0.1606], ["N", 0.0, 0.5, 0.1737], ["N", 0.1667, 0.8333, 0.1737], ["N", 0.0, 0.0, 0.1737], ["N", 0.1667, 0.3333, 0.1737], ["N", 0.3333, 0.6667, 0.1737], ["N", 0.3333, 0.1667, 0.1737], ["N", 0.5, 0.5, 0.1737], ["N", 0.6667, 0.8333, 0.1737], ["N", 0.5, 0.0, 0.1737], ["N", 0.6667, 0.3333, 0.1737], ["N", 0.8333, 0.6667, 0.1737], ["N", 0.8333, 0.1667, 0.1737], ["Ga", 0.0, 0.5, 0.2141], ["Ga", 0.1667, 0.8333, 0.2141], ["Ga", 0.0, 0.0, 0.2141], ["Ga", 0.1667, 0.3333, 0.2141], ["Ga", 0.3333, 0.6667, 0.2141], ["Ga", 0.3333, 0.1667, 0.2141], ["Ga", 0.5, 0.5, 0.2141], ["Ga", 0.6667, 0.8333, 0.2141], ["Ga", 0.5, 0.0, 0.2141], ["Ga", 0.6667, 0.3333, 0.2141], ["Ga", 0.8333, 0.6667, 0.2141], ["Ga", 0.8333, 0.1667, 0.2141], ["N", 0.1667, 0.6667, 0.2273], ["N", 0.3333, 1.0, 0.2273], ["N", 0.1667, 0.1667, 0.2273], ["N", 0.3333, 0.5, 0.2273], ["N", 0.5, 0.8333, 0.2273], ["N", 0.5, 0.3333, 0.2273], ["N", 0.6667, 0.6667, 0.2273], ["N", 0.8333, 1.0, 0.2273], ["N", 0.6667, 0.1667, 0.2273], ["N", 0.8333, 0.5, 0.2273], ["N", 0.0, 0.8333, 0.2273], ["N", 1.0, 0.3333, 0.2273], ["H", 0.3333, 1.0, 0.2483], ["H", 0.1667, 0.1667, 0.2483], ["H", 0.3333, 0.5, 0.2483], ["H", 0.5, 0.8333, 0.2483], ["H", 0.6667, 0.6667, 0.2483], ["H", 0.6667, 0.1667, 0.2483], ["H", 0.8333, 0.5, 0.2483], ["H", 0.0, 0.8333, 0.2483], ["H", 1.0, 0.3333, 0.2483], ["Y", 0.0327, 0.8197, 0.6442], ["O", 0.1662, 0.2024, 0.8177], ["O", 0.8821, 0.1867, 0.9636], ["O", 0.0144, 0.5351, 0.7059], ["Y", 0.0911, 0.3053, 0.6941], ["O", 0.1872, 0.1212, 0.7595], ["O", 0.9513, 0.9706, 0.8139], ["O", 0.8919, 0.0533, 0.9078], ["O", 0.349, 0.7063, 0.962], ["O", 0.6061, 0.32, 0.8745], ["O", 0.8037, 0.5679, 0.8662], ["P", 0.3182, 0.8281, 0.6277], ["O", 0.9429, 0.4401, 0.9618], ["O", 0.3476, 0.1387, 0.8887], ["P", 0.5241, 0.3748, 0.9509], ["O", 0.0606, 0.9589, 0.9099], ["P", 0.4429, 0.5933, 0.6928], ["O", 0.8766, 0.2156, 0.6152], ["P", 0.0128, 0.3437, 0.6257], ["O", 0.539, 0.4132, 0.9211], ["O", 0.6328, 0.3357, 0.615], ["O", 0.3571, 0.0892, 0.6885], ["O", 0.2088, 0.2046, 0.6878], ["P", 0.2212, 0.0801, 0.6792], ["O", 0.2234, 0.6917, 0.7327], ["P", 0.1769, 0.3501, 0.9314], ["O", 0.8754, 0.7164, 0.6753], ["O", 0.4961, 0.4581, 0.6147], ["O", 0.9382, 0.9163, 0.7567], ["O", 0.0371, 0.351, 0.9253], ["P", 0.855, 0.4023, 0.7016], ["O", 0.3288, 0.7016, 0.6171], ["P", 0.0173, 0.126, 0.8087], ["O", 0.546, 0.787, 0.7457], ["O", 0.1833, 0.9794, 0.9734], ["P", 0.5718, 0.6558, 0.7441], ["O", 0.1912, 0.3458, 0.9623], ["O", 0.0195, 0.4788, 0.6147], ["O", 0.8095, 0.1767, 0.8678], ["P", 0.5663, 0.8736, 0.7175], ["O", 0.7913, 0.4264, 0.6772], ["O", 0.1415, 0.431, 0.7328], ["O", 0.7644, 0.3603, 0.7783], ["P", 0.0319, 0.0722, 0.9001], ["O", 0.1814, 0.0425, 0.6492], ["O", 0.875, 0.6865, 0.8207], ["Y", 0.5318, 0.617, 0.91], ["O", 0.665, 0.7969, 0.9659], ["O", 0.5969, 0.7894, 0.8742], ["O", 0.1402, 0.3342, 0.6147], ["P", 0.4897, 0.3195, 0.6255], ["O", 0.783, 0.428, 0.7286], ["P", 0.7939, 0.797, 0.9525], ["O", 0.6468, 0.3649, 0.9634], ["O", 0.6231, 0.4287, 0.829], ["Y", 0.2548, 0.0286, 0.9308], ["O", 0.8442, 0.6093, 0.7653], ["Y", 0.5823, 0.2459, 0.8039], ["O", 0.5129, 0.8316, 0.9227], ["P", 0.8439, 0.4781, 0.7584], ["O", 0.7817, 0.2554, 0.9254], ["O", 0.8452, 0.9565, 0.6593], ["O", 0.568, 0.6067, 0.6791], ["O", 0.6886, 0.1431, 0.8215], ["Y", 0.693, 0.0458, 0.9047], ["O", 0.8193, 0.8032, 0.861], ["P", 0.4753, 0.1614, 0.8726], ["O", 0.1877, 0.8229, 0.6127], ["O", 0.0061, 0.1179, 0.726], ["O", 0.7042, 0.7336, 0.632], ["O", 0.5586, 0.5229, 0.8711], ["P", 0.2656, 0.0378, 0.7711], ["O", 0.8679, 0.2763, 0.706], ["P", 0.8935, 0.7174, 0.8507], ["O", 0.7084, 0.9368, 0.613], ["O", 0.7521, 0.7611, 0.9226], ["O", 0.4642, 0.7492, 0.6969], ["O", 0.3027, 0.8605, 0.9305], ["O", 0.5005, 0.3336, 0.6559], ["O", 0.1502, 0.2048, 0.9196], ["O", 0.5023, 0.9627, 0.7213], ["O", 0.7136, 0.7076, 0.7315], ["P", 0.6398, 0.461, 0.8592], ["O", 0.7383, 0.9636, 0.8395], ["P", 0.6859, 0.8084, 0.8493], ["O", 0.7141, 0.9399, 0.709], ["O", 0.1063, 0.9397, 0.695], ["P", 0.7885, 0.1237, 0.8391], ["O", 0.936, 0.9317, 0.6146], ["O", 0.5059, 0.9743, 0.9622], ["O", 0.4288, 0.1359, 0.8421], ["P", 0.7934, 0.8903, 0.6312], ["O", 0.2969, 0.4687, 0.9171], ["Y", 0.7919, 0.7485, 0.7865], ["O", 0.042, 0.8031, 0.8598], ["O", 0.2785, 0.8205, 0.6579], ["P", 0.1075, 0.5453, 0.7324], ["P", 0.0304, 0.0721, 0.7531], ["O", 0.3666, 0.1906, 0.6129], ["O", 0.6401, 0.7254, 0.8235], ["P", 0.4152, 0.8402, 0.9443], ["Y", 0.1775, 0.029, 0.8415], ["O", 0.4498, 0.5504, 0.725], ["O", 0.4485, 0.9629, 0.6179], ["O", 0.9224, 0.9393, 0.9601], ["O", 0.2481, 0.9371, 0.7491], ["O", 0.5029, 0.4896, 0.965], ["O", 0.0162, 0.3457, 0.6566], ["O", 0.4147, 0.157, 0.7756], ["O", 0.5654, 0.605, 0.7728], ["O", 0.5313, 0.0722, 0.8837], ["O", 0.0011, 0.5122, 0.7577], ["O", 0.2985, 0.5025, 0.6831], ["Y", 0.2873, 0.887, 0.7063], ["Y", 0.7082, 0.5508, 0.652], ["O", 0.0723, 0.1088, 0.8704], ["O", 0.9337, 0.1903, 0.8233], ["O", 0.3905, 0.2271, 0.9575], ["O", 0.2011, 0.9732, 0.7989], ["Y", 0.8686, 0.8682, 0.7004], ["P", 0.9029, 0.3083, 0.9449], ["O", 0.8187, 0.6813, 0.9647], ["O", 0.8769, 0.6472, 0.6176], ["O", 0.9952, 0.1507, 0.7773]]}, "definitions": "The barrier for holes is the channel's valence edge less the insulator's, and that for electrons is the insulator's conduction edge less the channel's. By our own rule, the glass's valence edge passes over one filled level for every 20 anions, which in oxides usually puts it 0.2 to 0.7 eV under the highest, and with nitrogen can put it further. Its conduction edge passes over up to as many empty levels that are spread over fewer than ten atoms.", "run_times": ["r²SCAN and HSE06 on the channel's crystal (4 atoms): 11 s on 16 vCPUs (Intel Xeon).", "melt, quench and vibrations of the glass with PET-MAD, 6 runs (109 atoms): 1,951 to 2,861 s each on 4 vCPUs (AMD EPYC).", "r²SCAN relaxation of the glass in the DFT code, 6 runs (109 atoms): 300 to 1,127 s each on 16 vCPUs (AMD EPYC, Intel Xeon).", "levels of the glass in the DFT code, once with HSE06 and twice with dielectric-dependent PBE0, 6 runs (109 atoms): 216 to 643 s each on 16 vCPUs (AMD EPYC, Intel Xeon).", "melt and quench of the insulator on the channel with PET-MAD, 10 runs (292 atoms): 1,308 to 1,960 s each on 16 vCPUs (AMD EPYC).", "r²SCAN relaxation of the stack in the DFT code, 10 runs (382 atoms): 491 to 900 s each on 16 vCPUs (AMD EPYC, Intel Xeon)."]}